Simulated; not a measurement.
{"material": "amorphous AlYO₃ on GaAs", "family": "amorphous insulators on silicon, germanium and other cubic channels", "design": {"channel": "GaAs", "host": "Al", "guest": "Y", "share": 0.5, "nitrogen": 0}, "what": "one periodic stack of amorphous AlYO₃ and GaAs(001), with two interfaces", "formula": "Al28Ga48Y28As40O96", "method": "A stack is periodic, with two abrupt interfaces on GaAs(001), and has no native oxide, interlayer, hydrogen or fixed charge. Both of the channel's faces end in Ga. The insulator has just enough extra anions to take the electrons of the faces' cut bonds. The insulator was melted and quenched between the faces by the learned potential PET-MAD, with every mass set to 25 u, under restraints that keep the channel whole, its back bonds free of anions, the anions apart and the film unpolarised. Then r²SCAN relaxed it for up to about eight steps at one k-point, with the channel's inner planes held, and lined up the two sides by the potentials at their atoms. The insulator's edges are medians over 6 cells of the glass alone, which PET-MAD quenched and r²SCAN relaxed. They are from PBE0 with 1/ε∞ of exact exchange, in one snapshot of PET-MAD's zero-point and 300 K vibrations. The channel's edges are HSE06's at r²SCAN's lattice, with the valence edge raised as spin–orbit coupling raises r²SCAN's. The code is our DFT code, but for the channel's lattice and spin–orbit shift and the glass's ε∞, which are VASP's.", "check_against_measurements": {"summary": "This method failed its check, against internal photoemission from one group on 12 channels and photoemission from seven groups on silicon. Between channels, a change in the insulator's conduction edge over the channel's valence edge was 0.68 eV off (root mean square), where 0.5 was allowed and predicting no change gives 0.70. A change of insulator was 0.69 eV off for electrons, against 0.64, and 0.87 for holes, against 0.92. Without silica, both were about twice as far off as predicting no change. Against internal photoemission, the conduction edges of insulators other than silica lay 0.5 eV too low on silicon, on average, and 0.5 eV too high on germanium. Barriers for holes were 0.7 eV too high on average, and Al₂O₃'s and HfO₂'s on silicon 0.9 to 2.3 eV too high. Nine of the alloy channels weren't compared, SiGe among them. The channel's gap, which the barrier for electrons subtracts, is unchecked, as are the density, the permittivity and the bonds.", "properties": {}}, "caveats": ["The potential feels no long-range field, and it sets where the ions near the interface end up, and so the interface's dipole. Melting eight pairs again in r²SCAN moved their mean barriers by up to 0.7 eV, and the standard errors leave that out.", "A stack has a gap if r²SCAN gives it over 0.3 eV at its one k-point. The others are averaged in, and the mean is unsound if they are the majority.", "By our own rule, a cell is partly crystallised if its cations' strongest Bragg peak is over half a perfect crystal's. Glassy ones have 0.15 to 0.4 of it, and some lie between.", "The hybrid's gaps of these glasses can miss those of real films by about 2 eV either way. Silica's is 9.9 eV against a measured 8.9 (Afanas'ev and Stesmans, 2000)."], "against_photoemission": "This very pair wasn't compared. In the check's Al₂O₃ on GaAs, the insulator's conduction edge over the channel's valence edge is 0.12 eV below one group's measured value, and the barrier for holes is 1.19 eV above what follows from that group's gap of the insulator. In the check's AlLaO₃ on GaAs, the insulator's conduction edge over the channel's valence edge is 0.48 eV above one group's measured value, and the barrier for holes is 0.13 eV below what follows from that group's gap of the insulator. This design may miss by another amount.", "this_stack": {"electron_barrier_ev": 1.95, "hole_barrier_ev": 3.236, "r2scan_gap_at_one_k_point_ev": 1.874}, "mean_of_all_stacks": {"electron_barrier_ev": 2.01, "hole_barrier_ev": 3.177, "percent_with_a_gap": 100.0}, "partly_crystallised": false, "strongest_bragg_peak_of_the_cations": 0.21, "mean_atom_of_the_channel_faces": {"bonds_to_insulator_anions": 2.0, "bonds_to_insulator_cations": 0.188, "bonds_along_the_face": 0.0, "share_with_under_four_bonds": 0.0}, "largest_force_left_ev_angstrom": 0.123, "quench_ps": 14.4, "structure_from_learned_potential": {"lattice_angstrom": [[11.336, 0.0, 0.0], [0.0, 11.336, 0.0], [0.0, 0.0, 32.6]], "sites_fractional": [["Ga", 0.0343, 0.0316, 0.4404], ["Ga", 0.242, 0.244, 0.4371], ["Ga", 0.0244, 0.5342, 0.4258], ["Ga", 0.2577, 0.7243, 0.4462], ["Ga", 0.5052, 0.0241, 0.4385], ["Ga", 0.7399, 0.2213, 0.4354], ["Ga", 0.5381, 0.5183, 0.4255], ["Ga", 0.7372, 0.7474, 0.4406], ["As", 0.1297, 0.377, 0.3912], ["As", 0.3753, 0.1322, 0.3925], ["As", 0.1409, 0.876, 0.4002], ["As", 0.3804, 0.6269, 0.3923], ["As", 0.6461, 0.3712, 0.3886], ["As", 0.8852, 0.1217, 0.3929], ["As", 0.6216, 0.881, 0.3966], ["As", 0.8759, 0.6468, 0.3901], ["Ga", 0.0004, 0.2529, 0.3481], ["Ga", 0.2519, 0.9992, 0.3501], ["Ga", 0.0099, 0.764, 0.3494], ["Ga", 0.2548, 0.5012, 0.348], ["Ga", 0.5031, 0.2535, 0.3478], ["Ga", 0.7521, 0.9996, 0.3497], ["Ga", 0.5023, 0.7556, 0.3491], ["Ga", 0.7613, 0.5082, 0.3467], ["As", 0.125, 0.125, 0.3043], ["As", 0.375, 0.375, 0.3043], ["As", 0.125, 0.625, 0.3043], ["As", 0.375, 0.875, 0.3043], ["As", 0.625, 0.125, 0.3043], ["As", 0.875, 0.375, 0.3043], ["As", 0.625, 0.625, 0.3043], ["As", 0.875, 0.875, 0.3043], ["Ga", 0.0, 0.0, 0.2608], ["Ga", 0.25, 0.25, 0.2608], ["Ga", 0.0, 0.5, 0.2608], ["Ga", 0.25, 0.75, 0.2608], ["Ga", 0.5, 0.0, 0.2608], ["Ga", 0.75, 0.25, 0.2608], ["Ga", 0.5, 0.5, 0.2608], ["Ga", 0.75, 0.75, 0.2608], ["As", 0.125, 0.375, 0.2173], ["As", 0.375, 0.125, 0.2173], ["As", 0.125, 0.875, 0.2173], ["As", 0.375, 0.625, 0.2173], ["As", 0.625, 0.375, 0.2173], ["As", 0.875, 0.125, 0.2173], ["As", 0.625, 0.875, 0.2173], ["As", 0.875, 0.625, 0.2173], ["Ga", 0.0, 0.25, 0.1739], ["Ga", 0.25, 0.0, 0.1739], ["Ga", 0.0, 0.75, 0.1739], ["Ga", 0.25, 0.5, 0.1739], ["Ga", 0.5, 0.25, 0.1739], ["Ga", 0.75, 0.0, 0.1739], ["Ga", 0.5, 0.75, 0.1739], ["Ga", 0.75, 0.5, 0.1739], ["As", 0.125, 0.125, 0.1304], ["As", 0.375, 0.375, 0.1304], ["As", 0.125, 0.625, 0.1304], ["As", 0.375, 0.875, 0.1304], ["As", 0.625, 0.125, 0.1304], ["As", 0.875, 0.375, 0.1304], ["As", 0.625, 0.625, 0.1304], ["As", 0.875, 0.875, 0.1304], ["Ga", 0.0015, 0.9951, 0.0884], ["Ga", 0.2511, 0.2508, 0.0865], ["Ga", 0.0003, 0.4977, 0.0896], ["Ga", 0.2511, 0.755, 0.0833], ["Ga", 0.5045, 0.9947, 0.0852], ["Ga", 0.7499, 0.2537, 0.0874], ["Ga", 0.4919, 0.5094, 0.0859], ["Ga", 0.7468, 0.7577, 0.0866], ["As", 0.1284, 0.3849, 0.0453], ["As", 0.372, 0.1174, 0.0416], ["As", 0.1136, 0.8764, 0.0395], ["As", 0.385, 0.6407, 0.0357], ["As", 0.6155, 0.3785, 0.0442], ["As", 0.8924, 0.1357, 0.0488], ["As", 0.6419, 0.8909, 0.0384], ["As", 0.8757, 0.624, 0.0494], ["Ga", 0.0258, 0.243, 0.0024], ["Ga", 0.2199, 0.0236, 0.9973], ["Ga", 0.9982, 0.7248, 0.9991], ["Ga", 0.2278, 0.5282, 0.0014], ["Ga", 0.5119, 0.2327, 0.0023], ["Ga", 0.7715, 0.0499, 0.9979], ["Ga", 0.5409, 0.7552, 0.9906], ["Ga", 0.7339, 0.52, 0.0079], ["Al", 0.9075, 0.8597, 0.5104], ["Al", 0.7449, 0.9545, 0.6741], ["Y", 0.6937, 0.8838, 0.5777], ["Al", 0.2733, 0.3862, 0.8308], ["O", 0.3657, 0.2567, 0.8422], ["Y", 0.06, 0.5548, 0.5179], ["O", 0.1666, 0.9155, 0.5566], ["Y", 0.9918, 0.3182, 0.7702], ["Al", 0.4308, 0.3705, 0.5081], ["Al", 0.285, 0.3448, 0.7361], ["Y", 0.2332, 0.1057, 0.8287], ["O", 0.6117, 0.1841, 0.832], ["O", 0.4949, 0.6374, 0.7796], ["O", 0.6553, 0.1623, 0.9831], ["O", 0.9466, 0.5193, 0.7499], ["O", 0.0132, 0.1636, 0.5629], ["O", 0.6424, 0.62, 0.4564], ["O", 0.7112, 0.4932, 0.6218], ["Al", 0.3029, 0.6772, 0.8411], ["Y", 0.1798, 0.2091, 0.5309], ["O", 0.9438, 0.2435, 0.6506], ["Y", 0.9842, 0.3621, 0.5965], ["O", 0.1337, 0.3749, 0.7249], ["Y", 0.063, 0.8129, 0.837], ["O", 0.8534, 0.7692, 0.8133], ["O", 0.3809, 0.4025, 0.696], ["Y", 0.6094, 0.3447, 0.5946], ["Al", 0.4577, 0.5067, 0.8009], ["O", 0.6559, 0.0396, 0.7107], ["O", 0.7821, 0.3402, 0.7639], ["Al", 0.9326, 0.0085, 0.7494], ["Al", 0.7901, 0.6407, 0.9412], ["Y", 0.7435, 0.3357, 0.8394], ["O", 0.0695, 0.7326, 0.7158], ["Y", 0.2266, 0.7916, 0.7419], ["O", 0.1466, 0.299, 0.8128], ["O", 0.0193, 0.5416, 0.6307], ["Y", 0.701, 0.6417, 0.6624], ["O", 0.4076, 0.7906, 0.8423], ["Y", 0.8421, 0.1285, 0.5311], ["O", 0.1877, 0.644, 0.5613], ["Y", 0.0428, 0.0294, 0.9149], ["O", 0.678, 0.254, 0.6569], ["Al", 0.3832, 0.5628, 0.6876], ["O", 0.3824, 0.1555, 0.6579], ["Y", 0.7098, 0.8907, 0.9167], ["Al", 0.6223, 0.2044, 0.9315], ["Al", 0.5608, 0.1275, 0.5119], ["O", 0.7977, 0.9989, 0.7817], ["O", 0.6594, 0.0548, 0.5446], ["O", 0.1494, 0.1629, 0.9743], ["O", 0.7932, 0.5256, 0.8201], ["O", 0.3497, 0.402, 0.7804], ["O", 0.664, 0.6465, 0.9762], ["O", 0.9216, 0.2491, 0.9609], ["Al", 0.4191, 0.9149, 0.8115], ["O", 0.7529, 0.688, 0.8921], ["O", 0.1722, 0.9546, 0.8658], ["O", 0.2335, 0.7062, 0.8891], ["Al", 0.8435, 0.6489, 0.8492], ["O", 0.8168, 0.4919, 0.9571], ["O", 0.352, 0.5303, 0.84], ["O", 0.5243, 0.4459, 0.4751], ["O", 0.8884, 0.4909, 0.5521], ["O", 0.3916, 0.4929, 0.5388], ["O", 0.9906, 0.6492, 0.8666], ["Y", 0.2742, 0.2811, 0.9265], ["Al", 0.5793, 0.0515, 0.8564], ["O", 0.3818, 0.9358, 0.6093], ["Y", 0.4023, 0.0592, 0.7265], ["O", 0.4244, 0.016, 0.8542], ["O", 0.7788, 0.7948, 0.4918], ["O", 0.9712, 0.408, 0.8989], ["O", 0.132, 0.3929, 0.5528], ["O", 0.1126, 0.6254, 0.9772], ["Al", 0.308, 0.0695, 0.6192], ["O", 0.1898, 0.4042, 0.8774], ["O", 0.2019, 0.7183, 0.8034], ["O", 0.7911, 0.2715, 0.4865], ["O", 0.2661, 0.6083, 0.7178], ["O", 0.5269, 0.2673, 0.5326], ["O", 0.7114, 0.5754, 0.7329], ["Y", 0.5023, 0.639, 0.5162], ["O", 0.4749, 0.2573, 0.9458], ["O", 0.2201, 0.9571, 0.9462], ["O", 0.528, 0.7911, 0.5584], ["O", 0.0074, 0.7475, 0.523], ["O", 0.9354, 0.4901, 0.47], ["O", 0.0332, 0.7959, 0.6104], ["Al", 0.9451, 0.6816, 0.6279], ["O", 0.9263, 0.279, 0.833], ["O", 0.8382, 0.9931, 0.9512], ["O", 0.9864, 0.1481, 0.7379], ["O", 0.1348, 0.1443, 0.4646], ["Al", 0.4944, 0.2641, 0.808], ["O", 0.2991, 0.9703, 0.7822], ["O", 0.5159, 0.8309, 0.941], ["O", 0.4351, 0.3794, 0.6145], ["O", 0.8989, 0.7409, 0.9553], ["Y", 0.1104, 0.5619, 0.9111], ["O", 0.0212, 0.9036, 0.7744], ["Y", 0.1117, 0.202, 0.6832], ["O", 0.677, 0.9293, 0.8506], ["O", 0.655, 0.5304, 0.5434], ["O", 0.1234, 0.1843, 0.8862], ["Al", 0.7703, 0.5602, 0.5773], ["O", 0.8726, 0.9373, 0.5567], ["O", 0.1428, 0.611, 0.4573], ["Al", 0.5928, 0.6736, 0.7428], ["Al", 0.054, 0.3142, 0.8637], ["Al", 0.8008, 0.497, 0.7662], ["Al", 0.8179, 0.9174, 0.8286], ["O", 0.3523, 0.7614, 0.4903], ["Al", 0.6658, 0.9477, 0.7556], ["Y", 0.8977, 0.7532, 0.7401], ["O", 0.451, 0.0254, 0.4937], ["Y", 0.665, 0.2376, 0.7222], ["Y", 0.082, 0.5503, 0.6988], ["O", 0.9215, 0.9438, 0.8676], ["O", 0.163, 0.0596, 0.6415], ["Y", 0.3417, 0.8695, 0.9036], ["Y", 0.3605, 0.9142, 0.5413], ["O", 0.8027, 0.0359, 0.6323], ["O", 0.2474, 0.4419, 0.9545], ["O", 0.7258, 0.304, 0.9086], ["O", 0.8689, 0.9299, 0.7072], ["O", 0.6805, 0.8015, 0.7394], ["Al", 0.1099, 0.7743, 0.5633], ["O", 0.806, 0.6977, 0.5985], ["O", 0.3559, 0.6223, 0.6382], ["Y", 0.0262, 0.9934, 0.6003], ["O", 0.5647, 0.4033, 0.8136], ["O", 0.8767, 0.6826, 0.6765], ["O", 0.5049, 0.2147, 0.7561], ["O", 0.3641, 0.8817, 0.7012], ["Y", 0.7583, 0.4609, 0.4911], ["O", 0.5187, 0.6473, 0.6945], ["O", 0.6186, 0.1328, 0.4593], ["O", 0.2643, 0.1907, 0.7325], ["O", 0.9409, 0.992, 0.4837], ["Y", 0.4415, 0.8011, 0.6485], ["Al", 0.3551, 0.3078, 0.6517], ["Y", 0.2758, 0.4968, 0.5923], ["O", 0.6524, 0.8453, 0.6479], ["Al", 0.8599, 0.359, 0.9321], ["O", 0.531, 0.9629, 0.7792], ["O", 0.7954, 0.258, 0.5836], ["O", 0.3078, 0.3005, 0.4856], ["Al", 0.8047, 0.193, 0.6332], ["O", 0.6132, 0.0678, 0.9082], ["O", 0.2037, 0.3368, 0.6399], ["O", 0.3038, 0.1193, 0.5677]]}, "structure_after_r2scan": {"lattice_angstrom": [[11.336, 0.0, 0.0], [0.0, 11.336, 0.0], [0.0, 0.0, 32.6]], "sites_fractional": [["Ga", 0.0273, 0.0213, 0.4388], ["Ga", 0.2361, 0.2348, 0.4358], ["Ga", 0.0145, 0.5278, 0.4245], ["Ga", 0.2501, 0.7113, 0.446], ["Ga", 0.4981, 0.0153, 0.4365], ["Ga", 0.7342, 0.2111, 0.4345], ["Ga", 0.5329, 0.5083, 0.4245], ["Ga", 0.7278, 0.739, 0.4406], ["As", 0.1248, 0.372, 0.391], ["As", 0.3718, 0.128, 0.3911], ["As", 0.1388, 0.8694, 0.3997], ["As", 0.3764, 0.6197, 0.3921], ["As", 0.6457, 0.3658, 0.3878], ["As", 0.8815, 0.116, 0.3919], ["As", 0.6171, 0.8747, 0.3957], ["As", 0.8712, 0.6463, 0.3897], ["Ga", 0.9974, 0.2493, 0.3478], ["Ga", 0.2485, 0.9954, 0.3496], ["Ga", 0.0081, 0.7619, 0.3491], ["Ga", 0.2505, 0.4968, 0.3478], ["Ga", 0.501, 0.2509, 0.3474], ["Ga", 0.7486, 0.9956, 0.3493], ["Ga", 0.4982, 0.7505, 0.3488], ["Ga", 0.7597, 0.5064, 0.3466], ["As", 0.125, 0.125, 0.3043], ["As", 0.375, 0.375, 0.3043], ["As", 0.125, 0.625, 0.3043], ["As", 0.375, 0.875, 0.3043], ["As", 0.625, 0.125, 0.3043], ["As", 0.875, 0.375, 0.3043], ["As", 0.625, 0.625, 0.3043], ["As", 0.875, 0.875, 0.3043], ["Ga", 0.0, 0.0, 0.2608], ["Ga", 0.25, 0.25, 0.2608], ["Ga", 0.0, 0.5, 0.2608], ["Ga", 0.25, 0.75, 0.2608], ["Ga", 0.5, 0.0, 0.2608], ["Ga", 0.75, 0.25, 0.2608], ["Ga", 0.5, 0.5, 0.2608], ["Ga", 0.75, 0.75, 0.2608], ["As", 0.125, 0.375, 0.2173], ["As", 0.375, 0.125, 0.2173], ["As", 0.125, 0.875, 0.2173], ["As", 0.375, 0.625, 0.2173], ["As", 0.625, 0.375, 0.2173], ["As", 0.875, 0.125, 0.2173], ["As", 0.625, 0.875, 0.2173], ["As", 0.875, 0.625, 0.2173], ["Ga", 0.0, 0.25, 0.1739], ["Ga", 0.25, 0.0, 0.1739], ["Ga", 0.0, 0.75, 0.1739], ["Ga", 0.25, 0.5, 0.1739], ["Ga", 0.5, 0.25, 0.1739], ["Ga", 0.75, 0.0, 0.1739], ["Ga", 0.5, 0.75, 0.1739], ["Ga", 0.75, 0.5, 0.1739], ["As", 0.125, 0.125, 0.1304], ["As", 0.375, 0.375, 0.1304], ["As", 0.125, 0.625, 0.1304], ["As", 0.375, 0.875, 0.1304], ["As", 0.625, 0.125, 0.1304], ["As", 0.875, 0.375, 0.1304], ["As", 0.625, 0.625, 0.1304], ["As", 0.875, 0.875, 0.1304], ["Ga", 0.0022, 0.9928, 0.0883], ["Ga", 0.251, 0.2507, 0.0865], ["Ga", 0.9986, 0.4991, 0.0892], ["Ga", 0.2488, 0.7533, 0.0831], ["Ga", 0.5052, 0.9935, 0.0841], ["Ga", 0.7484, 0.2533, 0.0873], ["Ga", 0.4901, 0.5073, 0.0854], ["Ga", 0.7443, 0.759, 0.0857], ["As", 0.1249, 0.3823, 0.0456], ["As", 0.3661, 0.1141, 0.0412], ["As", 0.1074, 0.8709, 0.0383], ["As", 0.3759, 0.6339, 0.0362], ["As", 0.6107, 0.3718, 0.0432], ["As", 0.8885, 0.1313, 0.0498], ["As", 0.6392, 0.8879, 0.0361], ["As", 0.8684, 0.6203, 0.0483], ["Ga", 0.0183, 0.2413, 0.0038], ["Ga", 0.2127, 0.0208, 0.9968], ["Ga", 0.9825, 0.7222, 0.9964], ["Ga", 0.2147, 0.5258, 0.9997], ["Ga", 0.5072, 0.224, 0.0008], ["Ga", 0.7741, 0.0497, 0.996], ["Ga", 0.5245, 0.7477, 0.9918], ["Ga", 0.7253, 0.5147, 0.007], ["Al", 0.9001, 0.8451, 0.5089], ["Al", 0.7275, 0.9328, 0.672], ["Y", 0.6867, 0.8682, 0.5755], ["Al", 0.2582, 0.3688, 0.8282], ["O", 0.3503, 0.238, 0.8372], ["Y", 0.048, 0.5358, 0.5162], ["O", 0.1578, 0.8958, 0.5542], ["Y", 0.9748, 0.3031, 0.7681], ["Al", 0.4272, 0.3557, 0.5063], ["Al", 0.2649, 0.3281, 0.7328], ["Y", 0.2148, 0.0901, 0.8265], ["O", 0.598, 0.1687, 0.8328], ["O", 0.4657, 0.6203, 0.7733], ["O", 0.6498, 0.1529, 0.9819], ["O", 0.9295, 0.5019, 0.7505], ["O", 0.0063, 0.1462, 0.5606], ["O", 0.6328, 0.6118, 0.4557], ["O", 0.7014, 0.4737, 0.6208], ["Al", 0.291, 0.6569, 0.8413], ["Y", 0.1736, 0.1916, 0.5288], ["O", 0.9327, 0.2164, 0.6469], ["Y", 0.9791, 0.3401, 0.595], ["O", 0.1138, 0.3586, 0.7208], ["Y", 0.0548, 0.7912, 0.8379], ["O", 0.8382, 0.7489, 0.8104], ["O", 0.3633, 0.3795, 0.6923], ["Y", 0.5999, 0.3252, 0.5937], ["Al", 0.4383, 0.4884, 0.7967], ["O", 0.6328, 0.0152, 0.7067], ["O", 0.7659, 0.3231, 0.7629], ["Al", 0.9026, 0.0013, 0.7469], ["Al", 0.7677, 0.6382, 0.9404], ["Y", 0.7288, 0.319, 0.8387], ["O", 0.0607, 0.7215, 0.7256], ["Y", 0.2372, 0.7544, 0.742], ["O", 0.1291, 0.2829, 0.8109], ["O", 0.0133, 0.5206, 0.6297], ["Y", 0.6969, 0.6217, 0.6617], ["O", 0.3929, 0.7719, 0.8411], ["Y", 0.8341, 0.1124, 0.5291], ["O", 0.177, 0.6239, 0.5589], ["Y", 0.0427, 0.0174, 0.9154], ["O", 0.6685, 0.2333, 0.6562], ["Al", 0.3726, 0.5381, 0.6824], ["O", 0.3707, 0.1324, 0.6563], ["Y", 0.7556, 0.8897, 0.9097], ["Al", 0.6148, 0.188, 0.9298], ["Al", 0.5541, 0.1126, 0.5101], ["O", 0.7664, 0.9983, 0.7762], ["O", 0.6512, 0.0371, 0.5423], ["O", 0.1384, 0.1599, 0.9738], ["O", 0.7746, 0.5086, 0.8203], ["O", 0.324, 0.392, 0.7767], ["O", 0.6479, 0.6391, 0.9772], ["O", 0.9016, 0.262, 0.9679], ["Al", 0.4042, 0.8991, 0.812], ["O", 0.7387, 0.6818, 0.8905], ["O", 0.1595, 0.9396, 0.8645], ["O", 0.2132, 0.6902, 0.8871], ["Al", 0.8253, 0.635, 0.8479], ["O", 0.8033, 0.4915, 0.9548], ["O", 0.3419, 0.5107, 0.8388], ["O", 0.5222, 0.43, 0.4734], ["O", 0.8805, 0.4699, 0.5515], ["O", 0.3865, 0.4777, 0.5367], ["O", 0.9719, 0.6342, 0.8667], ["Y", 0.2611, 0.2717, 0.9263], ["Al", 0.5779, 0.0308, 0.8563], ["O", 0.3697, 0.914, 0.6076], ["Y", 0.385, 0.0383, 0.7248], ["O", 0.422, 0.9963, 0.8547], ["O", 0.7663, 0.7868, 0.492], ["O", 0.9582, 0.3905, 0.8976], ["O", 0.1231, 0.3744, 0.5499], ["O", 0.0956, 0.62, 0.9749], ["Al", 0.2964, 0.0469, 0.6179], ["O", 0.1762, 0.3894, 0.8751], ["O", 0.1893, 0.694, 0.8032], ["O", 0.7861, 0.2578, 0.4856], ["O", 0.2519, 0.5843, 0.7112], ["O", 0.5218, 0.2521, 0.5313], ["O", 0.6988, 0.5614, 0.7326], ["Y", 0.4958, 0.6258, 0.5148], ["O", 0.4657, 0.2401, 0.9441], ["O", 0.2124, 0.955, 0.9454], ["O", 0.5198, 0.7766, 0.5569], ["O", 0.9959, 0.7298, 0.5217], ["O", 0.9216, 0.4813, 0.4676], ["O", 0.027, 0.7759, 0.6089], ["Al", 0.9399, 0.6603, 0.6261], ["O", 0.9111, 0.2619, 0.8314], ["O", 0.8594, 0.0027, 0.9507], ["O", 0.963, 0.1359, 0.7337], ["O", 0.1284, 0.1339, 0.4623], ["Al", 0.4831, 0.2421, 0.8063], ["O", 0.2813, 0.9508, 0.7822], ["O", 0.4669, 0.8083, 0.9452], ["O", 0.4231, 0.3552, 0.6119], ["O", 0.8729, 0.7464, 0.9545], ["Y", 0.0948, 0.5447, 0.9099], ["O", 0.9684, 0.9136, 0.7854], ["Y", 0.0965, 0.1814, 0.6809], ["O", 0.6839, 0.9207, 0.8456], ["O", 0.6479, 0.5175, 0.5422], ["O", 0.1125, 0.1714, 0.8848], ["Al", 0.763, 0.5399, 0.5765], ["O", 0.866, 0.9219, 0.5552], ["O", 0.1342, 0.5997, 0.4564], ["Al", 0.5749, 0.655, 0.7397], ["Al", 0.0395, 0.2985, 0.8618], ["Al", 0.7833, 0.4794, 0.7664], ["Al", 0.8255, 0.9084, 0.8202], ["O", 0.3441, 0.7476, 0.4901], ["Al", 0.642, 0.929, 0.753], ["Y", 0.8801, 0.7356, 0.7404], ["O", 0.4431, 0.0125, 0.4915], ["Y", 0.654, 0.2115, 0.7216], ["Y", 0.0612, 0.5399, 0.6992], ["O", 0.9091, 0.9205, 0.8688], ["O", 0.1523, 0.0363, 0.6404], ["Y", 0.3296, 0.8535, 0.9037], ["Y", 0.3536, 0.8986, 0.5393], ["O", 0.7829, 0.0134, 0.6298], ["O", 0.2323, 0.4345, 0.9533], ["O", 0.7156, 0.2923, 0.9078], ["O", 0.853, 0.9106, 0.7054], ["O", 0.6623, 0.7832, 0.7371], ["Al", 0.1012, 0.7546, 0.5611], ["O", 0.8006, 0.676, 0.5985], ["O", 0.3491, 0.6006, 0.6336], ["Y", 0.0205, 0.9748, 0.5973], ["O", 0.5471, 0.3852, 0.8085], ["O", 0.8786, 0.6575, 0.6765], ["O", 0.4917, 0.1913, 0.7546], ["O", 0.3585, 0.8571, 0.6995], ["Y", 0.7469, 0.4459, 0.4894], ["O", 0.5091, 0.6211, 0.6905], ["O", 0.6121, 0.1219, 0.4575], ["O", 0.2465, 0.1731, 0.7306], ["O", 0.9353, 0.9766, 0.482], ["Y", 0.4336, 0.7787, 0.6454], ["Al", 0.3409, 0.2832, 0.6483], ["Y", 0.2666, 0.4765, 0.5888], ["O", 0.643, 0.8194, 0.6457], ["Al", 0.8452, 0.3546, 0.9321], ["O", 0.508, 0.9415, 0.7761], ["O", 0.7834, 0.2366, 0.5819], ["O", 0.3037, 0.2853, 0.4846], ["Al", 0.7916, 0.1701, 0.631], ["O", 0.6215, 0.0489, 0.9076], ["O", 0.1897, 0.3073, 0.6352], ["O", 0.2941, 0.0989, 0.5666]]}, "definitions": "The barrier for holes is the channel's valence edge less the insulator's, and that for electrons is the insulator's conduction edge less the channel's. By our own rule, the glass's valence edge passes over one filled level for every 20 anions, which in oxides usually puts it 0.2 to 0.7 eV under the highest, and with nitrogen can put it further. Its conduction edge passes over up to as many empty levels that are spread over fewer than ten atoms.", "run_times": ["r²SCAN and HSE06 on the channel's crystal in our DFT code (8 atoms): 46 s on 16 vCPUs (Intel Xeon).", "melt, quench and vibrations of the glass with PET-MAD, 6 runs (110 atoms): 1,494 to 2,301 s each on 4 vCPUs (AMD EPYC).", "r²SCAN relaxation of the glass in our DFT code, 6 runs (110 atoms): 90 to 662 s each on 16 vCPUs (AMD EPYC, Intel Xeon).", "levels of the glass in our DFT code, once with HSE06 and twice with dielectric-dependent PBE0, 6 runs (110 atoms): 173 to 328 s each on 16 vCPUs (AMD EPYC, Intel Xeon).", "melt and quench of the insulator on the channel with PET-MAD, 10 runs (240 atoms): 968 to 1,513 s each on 16 vCPUs (AMD EPYC, Intel Xeon).", "r²SCAN relaxation of the stack in our DFT code, 10 runs (240 atoms): 226 to 551 s each on 16 vCPUs (Intel Xeon)."]}